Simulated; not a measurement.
{"formula": "Bi2CdNpO8", "space_group": "Cmmm", "property": "Mössbauer parameters", "of": {"nucleus": "237Np"}, "method": {"name": "r²SCAN", "program": "dft", "known_error": "In our tests its isomer shifts missed 6 measured ones by 6 mm/s on average, of a range of 92."}, "notes": ["The parameters are for atoms at rest. They are calculated with harder PAW data than usual. Velocities are for the γ ray of 59.54 keV. The coupling is eQVzz, for the ground level's tabulated quadrupole moment Q of +3886 mb (Stone, IAEA, INDC(NDS)-0833, 2021).", "The isomer shift is against NpAl₂, from the density at the nucleus by a straight line that is fitted to the measured shifts of 6 sites. So few sites, of which only one is in a metal, make the known error itself unsure. The one of Np(VI) was missed by 16 mm/s when it was left out of the fit. We haven't compared this nucleus's calculated couplings with measured ones.", "Spin–orbit coupling is left out, which can move the gradients at and beside Bi and Np. In our tests it moved some heavy elements' by next to nothing, and Bi's in Bi₂Se₃ by over half.", "The gradients are those of the magnetic state, whose order, uneven filling of the orbitals or slight distortion can give a site a gradient or an asymmetry that the structure's symmetry forbids.", "The line was fitted to shifts from −57 to +35 mm/s, so one outside that range may be further off.", "The remaining notes are on the crystal's structure and ground state.", "A partly filled 5f shell has several states in r²SCAN, and a calculation can end in one that is up to 0.1 eV per atom above the lowest, with another gap and another ranking of the magnetic orders.", "The ground state's moments on neptunium are the spins alone, without the orbital moments that spin–orbit coupling brings. The real moments on neptunium, and their order, may be quite different, or they may vanish.", "r²SCAN can give a metal moments that are too large, or that the real one lacks, and can choose the wrong order."], "caution": "The crystal's structure or ground state is in some doubt; see the notes after the results.", "values": {"sites": {"Np": {"isomer_shift_mm_per_s": -59, "quadrupole_coupling_mm_per_s": null}}}, "structure": {"cell": {"a": 7.127, "b": 7.175, "c": 6.954}, "sites": [["Bi", "4k", 0, 0, 0.2463], ["Cd", "2b", 0.5, 0, 0], ["Np", "2c", 0.5, 0, 0.5], ["O", "4g", 0.19, 0, 0], ["O", "4h", 0.1972, 0, 0.5], ["O", "8n", 0, 0.3106, 0.2822]], "relaxed_in": "r²SCAN", "starting_structure": "a calculated one from the Alexandria database"}, "ground_state": {"method": "r²SCAN", "program": "dft", "energy_above_hull_meV_per_atom": 74, "magnetic_order": "ferromagnetic", "kind_of_order_is_decided_in_this_method": false}, "notes_on_the_results": {"notes": ["At Np the calculation gives a quadrupole coupling eQVzz of −44.45 mm/s, from Vzz = −22.7 along a (towards a neighbouring O) and η = 0.72, with Vzz in 10²¹ V/m².", "No quadrupole coupling is given as a value, since the f shell may be partly filled, and this calculation can't be relied on for which of its orbitals are filled.", "No hyperfine field is given, since at Np it usually comes mostly from the 5f electrons' orbital moment, which needs spin–orbit coupling.", "The remaining notes are on the crystal's structure and ground state.", "The magnetic order is undecided, since the lowest states are too close to rank with confidence.", "r²SCAN puts the filled 5f levels of neptunium too high and the empty ones too low, which can close a gap, and then makes its magnetic order unreliable. Such salts are usually insulators, so the real crystal may well have a gap."]}, "run_times": {"this_property": ["r²SCAN single point with electric field gradients, 2 runs (12 atoms, spin-polarised, 800 eV cutoff): 1.9 min (500 k-points) and 3.0 min (1,134 k-points) on 16 vCPUs (Intel Xeon)."]}}